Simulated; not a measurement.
{"step": "NO* → N* + O*", "face": "RhAl(110)", "about": "Part of a network of reactions for the thermal atomic layer deposition of RhAl on itself. The slab was cut from the crystal at rev-vdW-DF2's lattice (a = 2.990 Å), and is 6.4 Å thick, with its lowest 50% of atoms held and Al and Rh outermost. In rev-vdW-DF2 it had the lowest surface energy of 8 endings of 5 low-index faces that aren't polar, each in its smallest cell, at chemical potentials midway between those of the film's equilibria with its two neighbouring solids. In rev-vdW-DF2's tests of this slab with Cl, CO and an adatom, a finer k-mesh than the energies' moved an energy of adsorption by up to 0.04 eV (2.3%), a wider cell (where the site was the same) by 0.009 eV (0.5%), and more held layers by 0.06 eV (3.7%), where the percentages are of those energies' mean size.", "method": "Plane-wave PAW DFT in our DFT code. rev-vdW-DF2 made the structures and vibrations, from starts that learned potentials proposed, and r²SCAN+rVV10, optB88-vdW and RPBE are single points on those structures. optB88-vdW is close kin to rev-vdW-DF2, so their agreement shows little, and RPBE has no dispersion, so it binds large fragments too weakly. A star marks what is adsorbed. Each fragment is alone in its cell on a clean face, where a film that grows is crowded and rough. Energies are electronic, with no zero-point energy unless they say so. The slab is Al32Rh32, with its lowest 32 atoms held, in a cell of 1.01 nm² by 22.5 Å, with a dipole correction. Its k-mesh is 2×2 shifted for structures and 3×3 for energies, which are extrapolated from a Gaussian smearing of 0.2 eV. Each energy had a search for lower electronic states. rev-vdW-DF2's also tested for a magnet, and the other methods have spin only where it found one. Wavenumbers are with the slab held still, so by the reduced mass the stretch of a bond to one of its atoms is too low, by up to about half where that atom is much the lighter. Reactants and products are each at their lowest found, and apart, from runs that aren't among those timed here. Atoms count as bonded within 1.22 times the sum of their covalent radii plus 0.1 Å, and hollows of different stacking aren't told apart.", "search": "The learned potential PET-MAD began 18 scans and 40 guesses with the bonds half made, and refined the lowest, which it also tried at 24 other places. Another learned potential climbed from 32 copies of the lowest tops. DFT tried 1 of the lowest paths, and a lower one may exist. Moves between sites and conformers are taken to be faster than the step. One calculator jumped between all these structures, which is the likely cause of any warning on its trajectory's energy.", "known_errors": ["Against 15 barriers of small molecules on Ru, Rh, Ir and NiAl, derived from measurements (three are those of functionals that match molecular beams, one of them RPBE), the mean absolute error was 0.41 eV (46% of the mean size) in rev-vdW-DF2, 0.50 (55%) in r²SCAN+rVV10, 0.35 (39%) in optB88-vdW and 0.16 (18%) in RPBE. On average rev-vdW-DF2 put the 7 from the gas 0.56 eV (77%) too low, the 5 splittings on the surface 0.29 eV (31%) too low and the 3 recombinations 0.28 eV (22%) too high. In rev-vdW-DF2, 29 differences between them of over 0.2 eV (0.87 on average) were 58% off, and 86% had the right sign. So rev-vdW-DF2 missed our pass mark (0.2 eV and 25%, with differences under 50% off and 85% right in sign). RPBE met it. Trends between faces are barely tested. No measured case had a halogen, a precursor or a large ligand, or was on Mo or a silicide.", "A random 162 steps were searched again on PET-MAD alone, about three times as hard and from another seed. In rev-vdW-DF2 its top was over 0.1 eV lower (about 14% of a typical barrier) in 24, and that much higher in 11. Only 10 of the lower ones were converged saddles that lead to the products, and those were at most 0.5 eV lower.", "As a test of the program alone, VASP made r²SCAN+rVV10 single points on the same structures for 1099 steps of smaller fragments without spin. Its barriers differed from our DFT code's by a mean 0.004 eV (0.6% of their mean size), and by at most 0.03."], "outcome": "The top is a saddle that was converged on DFT's forces, with a negative curvature along its mode. DFT relaxations from its two sides gave the structures before and after it. Those could stop at 0.05 eV/Å, so either may be a shelf and no true minimum.", "top_above_the_reactants_eV": {"rev-vdW-DF2": 0.46, "r²SCAN+rVV10": 0.38, "optB88-vdW": 0.29, "RPBE": 0.77, "range": "0.48 eV, 101% of their mean size (0.17 eV without RPBE)"}, "reaction_energy_eV": {"rev-vdW-DF2": -2.16, "r²SCAN+rVV10": -2.47, "optB88-vdW": -2.43, "RPBE": -1.68, "range": "0.79 eV, 36% of their mean size (0.31 eV without RPBE)", "signs": "agree"}, "rates": {"about": "By transition-state theory, at kT/h over the highest in free energy of the top and the two sides, with no tunnelling, diffusion or count of equivalent paths. Where two fragments meet, a constant is per site, and is to be multiplied by both coverages. The adsorbate's atoms vibrate harmonically on a rigid slab, with imaginary modes and those under 50 cm⁻¹ raised to that, which understates the entropy of what is loosely bound.", "°C": [200, 300, 400], "forward": {"rev-vdW-DF2_zero_point_change_to_the_top_eV": -0.05, "rev-vdW-DF2_prefactor_over_the_top_at_300_°C_per_s": "1.4e+12", "log10_rate_constant_per_s": {"rev-vdW-DF2": [7.8, 8.5, 9.1], "r²SCAN+rVV10": [8.6, 9.2, 9.7], "optB88-vdW": [9.5, 10.0, 10.3], "RPBE": [4.5, 5.8, 6.8], "range": [5.0, 4.2, 3.5], "range_without_RPBE": [1.7, 1.5, 1.2]}}, "backward": {"rev-vdW-DF2_zero_point_change_to_the_top_eV": -0.03, "rev-vdW-DF2_prefactor_over_the_top_at_300_°C_per_s": "7.2e+12", "log10_rate_constant_per_s": {"rev-vdW-DF2": [-14.8, -9.9, -6.5], "r²SCAN+rVV10": [-17.2, -12.0, -8.2], "optB88-vdW": [-15.8, -10.8, -7.3], "RPBE": [-13.0, -8.4, -5.2], "range": [4.2, 3.6, 3.0], "range_without_RPBE": [2.4, 2.1, 1.7]}}}, "in_rev-vdW-DF2": {"apart": {"NO*": "N to 2 Rh", "N*": "N to 2 Al and 2 Rh", "O*": "O to 2 Al and 1 Rh"}, "along_the_path": {"before": {"eV_against_the_top_on_the_structures_mesh": -0.19, "parting_N1–O2_Å": 1.47, "bonded": "N to 2 Al and 1 Rh; O to 1 Al and 1 Rh"}, "top": {"eV_against_the_top_on_the_structures_mesh": 0.0, "parting_N1–O2_Å": 1.88, "bonded": "N to 2 Al and 1 Rh; O to 1 Al and 1 Rh"}, "after": {"eV_against_the_top_on_the_structures_mesh": -1.41, "parting_N1–O2_Å": 3.76, "bonded": "N to 1 Al and 2 Rh; O to 1 Al and 2 Rh"}}, "at_the_top": {"bonds_to_the_slab_Å": {"N1–Al(s)": [1.86, 2.49], "N1–Rh(s)": [1.92], "O2–Al(s)": [1.77], "O2–Rh(s)": [2.14]}, "bader_charge_e": -1.95, "bader_charges_e": {"N1": -0.94, "O2": -1.01}, "work_function_eV": {"clean": 5.05, "with_it": 5.35}, "d_band_centre_of_the_bonded_atoms_when_clean_eV": -1.61, "largest_move_of_a_slab_atom_Å": 0.22, "wavenumbers_cm-1": "319i 151 325 452 529 556", "structure_Å": "N1 0.00 0.00 1.15; O2 0.61 -1.77 1.27; Al(s) -0.63 -2.15 0.06; Al(s) 1.44 0.39 0.03; Rh(s) -1.39 0.38 -0.12; Rh(s) 2.14 -2.20 -0.16"}}, "run_times": ["a search for a fragment's poses with the learned potential PET-MAD (66 atoms): 65 s on 16 vCPUs (AMD EPYC).", "a search for a step's saddles with the learned potential PET-MAD (66 atoms): 295 s on 16 vCPUs (AMD EPYC).", "rev-vdW-DF2 search for a saddle and its ends in our DFT code, with the learned potential PET-MAD choosing the steps (66 atoms): 188 s on 16 vCPUs (AMD EPYC).", "rev-vdW-DF2 relaxation of a slab in our DFT code (64 atoms): 21 s on 16 vCPUs (AMD EPYC).", "rev-vdW-DF2 single point on a slab in our DFT code, with a search for lower electronic states, 3 runs (64 to 66 atoms): 12 to 153 s each on 16 vCPUs (AMD EPYC).", "r²SCAN+rVV10 single point on a slab in our DFT code, with a search for lower electronic states, 2 runs (64 to 66 atoms): 55 to 77 s each on 16 vCPUs (AMD EPYC).", "optB88-vdW single point on a slab in our DFT code, with a search for lower electronic states, 2 runs (64 to 66 atoms): 19 to 221 s each on 16 vCPUs (AMD EPYC, Intel Xeon).", "RPBE single point on a slab in our DFT code, with a search for lower electronic states, 2 runs (64 to 66 atoms): 16 to 21 s each on 16 vCPUs (AMD EPYC).", "searches for saddles and their ends with a learned potential, and not DFT (66 atoms): 14 s on one shared H100.", "rev-vdW-DF2 force constants of an adsorbate by finite differences in our DFT code (66 atoms): 240 s on 16 vCPUs (Intel Xeon)."]}